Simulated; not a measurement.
{"formula": "Mn2Pd9In", "space_group": "P4/mmm", "property": "magnetocrystalline anisotropy and orbital moments", "method": {"name": "r²SCAN with spin–orbit coupling, in the projected form, by second variation, summed by tetrahedra", "program": "dft", "known_error": "On 20 ferromagnetic metals in our tests, given their measured structures and orders, it had the measured easy direction for 16 and the anisotropy constant within a factor of two for 10, but another order can reverse its sign. r²SCAN has no unique form for spins that can tilt. On 60 random magnets with small cells, in the DFT code but with smearing, older PAW data and coarser k-meshes, the spin–orbit part in its multicollinear form, which we trust less, differed from the projected form's by a median of 21%, and had the other sign for 6. In the projected form, second variation came within 10% of self-consistent runs for 56 of the 58 of those that had both."}, "notes": ["The anisotropy is for 0 K, and includes the dipolar energy. We haven't tested the orbital moments against measurements.", "An element's sites are numbered as they come in the structure.", "The remaining notes are on the crystal's structure and ground state.", "r²SCAN can give a metal moments that are too large, or that the real one lacks, and can choose the wrong order."], "caution": "Some of these results are doubtful; see the notes after them.", "structure": {"cell": {"a": 3.934, "c": 11.795}, "sites": [["Mn", "2g", 0, 0, 0.3357], ["Pd", "1c", 0.5, 0.5, 0], ["Pd", "2e", 0, 0.5, 0.5], ["Pd", "2h", 0.5, 0.5, 0.3371], ["Pd", "4i", 0, 0.5, 0.1733], ["In", "1a", 0, 0, 0]], "relaxed_in": "r²SCAN", "starting_structure": "a calculated one from the Alexandria database"}, "values": {"anisotropy_constant_MJ_per_m3": 0.089, "anisotropy_energy_meV_per_magnetic_atom": 0.051, "easy_axis": "c", "direction_is_clear_of_the_k_point_error": false, "spin_magnetisation_T": 0.63, "orbital_moments_μB": {"spins along c": {"Mn": 0.014, "Pd1": 0.002, "Pd2": 0.02, "Pd3": 0.017, "Pd4": 0.012}, "spins along a": {"Mn": 0.014, "Pd1": 0.004, "Pd2": 0.019, "Pd3": 0.019, "Pd4": 0.008}}}, "ground_state": {"method": "r²SCAN", "program": "dft", "energy_above_hull_meV_per_atom": 13, "magnetic_order": "ferromagnetic", "kind_of_order_is_decided_in_this_method": false}, "notes_on_the_results": {"notes": ["Spin–orbit coupling is added to the collinear state by second variation. In r²SCAN the spin moments within atomic spheres are Mn 4.17, Pd1 0.04, Pd2 0.26, Pd3 0.24, Pd4 0.13 μB.", "The easy axis comes out as c. Spins at right angles to it, along a, cost 0.051 meV per magnetic atom more, so K = 0.089 MJ/m³, to within about 0.069 from the k-points and how they are summed. K is too near its error, so which direction is easier isn't settled.", "In meV per magnetic atom, the energy along a less that along c is made of +0.093 from spin–orbit coupling in second variation with smearing, +0.002 from removing the smearing and −0.044 from the dipolar fields between the atoms (without a sample's shape). Half the change in each element's spin–orbit energy is Mn +0.015, Pd +0.072, In −0.004. That splits what two elements cause together equally between them, and would add up to the first part if second order were exact.", "Orbital moments are means over a site's atoms, projected on orthogonalised (Löwdin) atomic orbitals, in second variation, and positive where parallel to the atom's spin.", "The anisotropy field 2|K|/M would be 0.355 T and the hardness 0.53, but no field, magnetic hardness or energy product is given as a value, since K's sign isn't settled.", "The dipolar part is summed over the spin density of the run without spin–orbit coupling. It leaves out each atom's field on itself, taking an atom to be all the points that lie nearest to it.", "In its projected form, r²SCAN sees the spin density only along the direction that is being tested, so a tilt of the spins away from that direction has no exchange field.", "The finest k-mesh has 1,600 points. The directions' energies are summed on it by tetrahedra, which have no smearing but converge more slowly with the k-mesh. The density, the spin and orbital moments and the elements' shares have a Gaussian smearing of 0.1 eV. The PAW data and the cutoff, of 528 eV, are the defaults of the DFT code.", "The remaining notes are on the crystal's structure and ground state.", "The magnetic order is undecided, since the lowest states are too close to rank with confidence."]}, "run_times": {"this_property": ["r²SCAN single point (12 atoms, 200 k-points, spin-polarised): 22 s on 4 vCPUs (Intel Xeon).", "NumPy and SciPy, dipolar sum over the spin density: 5 s on 4 vCPUs (Intel Xeon).", "r²SCAN single point with force-theorem magnetic anisotropy, continued from the converged state (12 atoms, 200 k-points, 1,600-point k-mesh for the non-self-consistent bands, spin-polarised): 3.1 min on 4 vCPUs (Intel Xeon).", "Together these used 14 vCPU-minutes."]}}